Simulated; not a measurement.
{"property": "core-level binding energies and their shifts (XPS)", "surface": "α-cristobalite SiO₂(101) with 4.9 single silanols per nm²", "species": "What this step leaves on the surface.", "step": "Addition across a double bond, on α-cristobalite SiO₂(101) with 4.9 single silanols per nm²: MoOCl₄ binds at O–H, whose hydrogen goes to the ligand O", "equation": "O–H* + MoOCl₄ → O–MoCl₄(OH)*", "notation": "A star marks what is bound to the surface.", "molecules": ["MoOCl₄, tetrachlorooxomolybdenum"], "structure_from": "r²SCAN+rVV10 in our DFT code relaxed it, after a search with a learned potential. In that functional the step's energy is -0.40 eV, where a negative one is downhill. That doesn't show that the step occurs, and the product may have lower forms.", "series": ["Core levels after a step on α-cristobalite SiO₂(101) with 4.9 single silanols per nm²: MOCl₄ binds at O–H, whose hydrogen goes to the ligand O, changing the central atom M", "Core levels after a step on α-cristobalite SiO₂(101) with 4.9 single silanols per nm²: a precursor of Mo binds at O–H, whose hydrogen goes to the ligand O, changing the rest of the precursor"], "slab": "The slab was cut from the bulk crystal, with two sheets of tetrahedra. Its lowest layers are held at the bulk's places, and their cut bonds are capped with H. Its top was annealed with the learned potential PET-MAD-S 1.6, and r²SCAN+rVV10 then chose among several forms. Here its cell has 65 O, 32 Si, 16 H, Mo and 4 Cl in all, on 1.63 nm², which makes 0.61 of the added species per nm².", "definition": "A binding energy is the energy that takes one electron out of that atom's core shell, with the other electrons relaxed and the nuclei held, as in the main line of an X-ray photoelectron spectrum (XPS). It counts from the clean face's vacuum level, with the substrate's own lines held where they are on the clean face, as spectra are aligned in practice. A measured spectrum counts from the sample's Fermi level, and so lies several eV lower, so it's the distances between the lines here, the substrate's included, that compare with one. A shift is this line less the other, so that a positive one is a higher binding energy. Its initial-state part is the change in the depth of the shell's Kohn–Sham level without a hole, and its final-state part is the rest, which is negative where the hole is better screened. Satellites, multiplets and vibrations are left out.", "method": "Plane-wave PAW DFT in VASP 6.6.1, in r²SCAN, HSE06 and PBEsol, all on that one structure, with a cutoff of 450 eV, real-space projectors, Gaussian smearing of 0.05 eV, the Γ point, and the Coulomb kernel cut off across the vacuum. The PAW files are O, Si_GW, H, Mo_sv and Cl_GW. Each energy is the difference of two self-consistent total energies, with and without the hole (ΔSCF). The hole is spherical and has no spin, and the rest of the core is frozen. The runs have no spin. The electron leaves the slab. Our own classical correction turns the thin slab, with a hole in every cell, into a thick solid with one hole. It treats the hole as a charge in a layered dielectric (after Komsa and Pasquarello, Phys. Rev. Lett. 110, 095505, 2013), whose permittivity is the slab's own answer to a field in r²SCAN. With a hole the bands' fillings are held, with few or no empty bands, so VASP's warnings of too few bands and of their order are expected. The energy is minimised until a step gains under 3 meV, or for at most 16 steps (twice, if those still gain over 30), in PBEsol from the ground state's orbitals, and then in each other functional from the last one's. That aims at the state which grows out of the ground state, though where the hole pulls an empty level down, electrons can drift into it. Charges are Bader's, from critic2, and count the hole's own. They're only a rough guide to a shift, since a hole makes its atom's basin swell, and the border between two atoms of one element moves easily. So a species' gain of Bader electrons overstates what the hole draws from the slab, most of all where its atom is bonded to the surface. A bond here is a distance within about 0.4 Å of the sum of two covalent radii.", "scale": "", "known_errors": "Our lab check was on OH, water and small molecules on oxides, half of them on TiO₂. r²SCAN missed 14 measured shifts between two lines of one element in one sample by 0.30 eV on average, or 11% of their mean size (HSE06 by 0.31 eV and PBEsol by 0.29 eV), and by 1.1 at most, and had the right sign in 14 of the 14 of 0.2 eV or more. It missed 4 distances between lines of unlike elements by 0.34 eV on average, or 0.16% (HSE06 by 0.26 eV and PBEsol by 0.53 eV), and by 0.5 at most. That met our own marks. It had no case like this one, with such a species on this sort of substrate, so these values' errors may be larger. A transition metal's own line in a compound is less sure: r²SCAN missed 6 measured shifts of Ti, Cr, Fe and Co between gases by 0.45 eV on average, or 18% (HSE06 by 0.30 eV). The scale of Mo is set in a metallic crystal, and carries over to other materials less well. On such scales r²SCAN's binding energies of gases were off from measurements by -0.1 to +0.1 eV for Sn, -1.2 to -0.3 eV for Ti, -1.1 to -0.3 eV for Cr, +0.3 to +0.4 eV for Fe and +0.2 to +0.9 eV for Co (at most 0.3%), and no other element was tested. A distance between such a line and another element's has that error too, and shifts between like compounds should be surer. On the molecules by which we chose the PAW files, r²SCAN's shifts differed on average from those of all-electron PySCF, whose whole core relaxes, by 0.17 eV for Mo (3%; 4 molecules; 0.04 eV in the final-state part alone), 0.09 eV for Cl (3%; 7 molecules; 0.03 eV in the final-state part alone), 0.03 eV for O (2%; 8 molecules; 0.05 eV in the final-state part alone) and 0.18 eV for Si (7%; 6 molecules; 0.11 eV in the final-state part alone). In tests on a few insulators and semiconductors, a line moved by 0.03 eV on average and 0.16 at most with the holes twice as far apart, at the same coverage (21 holes, in PBEsol); by 0.03 eV on average and 0.10 at most with a thicker slab (9 holes, in PBEsol); by 0.01 eV on average and 0.08 at most with a finer k-mesh (15 holes, in PBEsol); by 0.03 eV on average and 0.13 at most with a cutoff of 600 eV and exact projectors (9 holes, in r²SCAN). Between our thin slabs of one compound, the distance of the substrate's own lines from each other varies by up to about 0.4 eV (0.7 in SrTiO₃). No shift of a surface species from a free molecule was checked against measurements, and such a one also has the error of the face's vacuum level. The lines are for this coverage, and include the field of the species in the other cells. In three PBEsol tests outside metals, a quarter of the coverage moved a line by 0.14 to 0.37 eV, or 14 to 27% of the species' change to the vacuum level. A line also depends on its structure: bonds 0.02 Å shorter moved one molecule's Hf 4f by 0.22 eV.", "substrate": {"about": "Its own lines are of a hole on one atom near the clean slab's middle, which is only 4 Å under its outermost atoms, moved by their initial-state shifts to the mean of that element's atoms there.", "binding_energy_eV": {"Si 2p3/2": {"r²SCAN": 108.64, "HSE06": 108.69, "PBEsol": 108.4}, "O 1s": {"r²SCAN": 537.97, "HSE06": 537.95, "PBEsol": 537.94}}, "electronic_permittivity_in_the_slab's_middle_in_r²SCAN": 2.2, "change_of_the_vacuum_level_from_the_clean_face's_in_r²SCAN_eV": 0.22}, "lines": [{"line": "Mo 3d5/2", "atom": "Mo1", "which_is": "Mo in Cl4HMoO, bonded to O and 4 Cl, and to O of the surface", "atoms_like_it_with_itself": 1, "bond_lengths_ang": {"O": [1.81], "Cl": [2.28, 2.28, 2.31, 2.46], "surface O": [1.87]}, "height_over_the_clean_face's_outermost_heavy_atom_ang": 1.5, "rerun": "So r²SCAN and HSE06 were run again from r²SCAN's own ground state, which stops sooner, with less of that transfer, and those are the values here. Where a transfer is real, the first value may be the better one. PBEsol's correction for the images takes the new dipole too. At first r²SCAN gave 239.25 eV.", "doubt": "Its energy was slow to settle, probably as electrons drifted into a level that the hole pulls down. So every functional's value may include some or all of that transfer, and a measured line may be split, or lie higher. The functionals differ by over 1 eV, which is far more than usual.", "binding_energy_eV": {"r²SCAN": 239.36, "HSE06": 240.25, "PBEsol": 238.69}, "shifts": [{"from": "free MoOCl4's Mo bonded to O and 4 Cl", "eV": {"r²SCAN": -0.72, "HSE06": -0.53, "PBEsol": -0.84}, "initial-state_part_in_r²SCAN_eV": 0.46, "final-state_part_in_r²SCAN_eV": -1.18}], "in_r²SCAN": {"bader_charge_without_and_with_the_hole_e": [2.52, 2.12], "species'_gain_of_bader_electrons_with_the_hole": 0.39, "correction_for_the_hole's_images_already_included_eV": 2.17}}, {"line": "Cl 2p3/2", "atom": "Cl2", "which_is": "Cl in Cl4HMoO, bonded to Mo", "atoms_like_it_with_itself": 4, "bond_lengths_ang": {"Mo": [2.31]}, "height_over_the_clean_face's_outermost_heavy_atom_ang": 1.9, "binding_energy_eV": {"r²SCAN": 204.53, "HSE06": 204.64, "PBEsol": 204.51}, "shifts": [{"from": "free MoOCl4's Cl bonded to Mo", "eV": {"r²SCAN": -1.26, "HSE06": -1.2, "PBEsol": -1.3}, "initial-state_part_in_r²SCAN_eV": -0.44, "final-state_part_in_r²SCAN_eV": -0.82}], "in_r²SCAN": {"bader_charge_without_and_with_the_hole_e": [-0.44, 0.1], "species'_gain_of_bader_electrons_with_the_hole": 0.18, "range_of_the_like_atoms'_initial-state_shifts_from_this_one_eV": [-0.28, 0.33], "correction_for_the_hole's_images_already_included_eV": 2.21}}, {"line": "O 1s", "atom": "O3", "which_is": "O in Cl4HMoO, bonded to H and Mo", "atoms_like_it_with_itself": 1, "bond_lengths_ang": {"H": [1.01], "Mo": [1.81]}, "hydrogen_bonds": ["donated to O, 1.61 Å from the H"], "height_over_the_clean_face's_outermost_heavy_atom_ang": 1.1, "binding_energy_eV": {"r²SCAN": 537.74, "HSE06": 537.81, "PBEsol": 537.69}, "shifts": [{"from": "the substrate's own line", "eV": {"r²SCAN": -0.23, "HSE06": -0.14, "PBEsol": -0.25}, "initial-state_part_in_r²SCAN_eV": 1.39, "final-state_part_in_r²SCAN_eV": -1.62}, {"from": "free MoOCl4's O bonded to Mo", "eV": {"r²SCAN": -1.38, "HSE06": -1.42, "PBEsol": -1.43}, "initial-state_part_in_r²SCAN_eV": -0.81, "final-state_part_in_r²SCAN_eV": -0.57}], "in_r²SCAN": {"bader_charge_without_and_with_the_hole_e": [-1.05, -0.76], "species'_gain_of_bader_electrons_with_the_hole": 0.2, "correction_for_the_hole's_images_already_included_eV": 2.18}}, {"line": "O 1s", "atom": "O4", "which_is": "surface O bonded to Si, and to Mo of the species", "atoms_like_it_with_itself": 1, "bond_lengths_ang": {"Si": [1.64], "species Mo": [1.87]}, "height_over_the_clean_face's_outermost_heavy_atom_ang": -0.3, "binding_energy_eV": {"r²SCAN": 537.28, "HSE06": 537.31, "PBEsol": 537.28}, "shifts": [{"from": "the substrate's own line", "eV": {"r²SCAN": -0.69, "HSE06": -0.64, "PBEsol": -0.66}, "initial-state_part_in_r²SCAN_eV": 0.75, "final-state_part_in_r²SCAN_eV": -1.44}], "in_r²SCAN": {"bader_charge_without_and_with_the_hole_e": [-1.27, -0.82], "correction_for_the_hole's_images_already_included_eV": 2.14}}], "agreement_of_the_functionals": {"shifts_whose_sign_they_agree_on": 5, "shifts_whose_sign_they_disagree_on": 0, "their_mean_span": "0.12 eV, or 14% of the shifts' mean size"}, "clean_face's_top_atoms'_binding_energies_in_r²SCAN_eV": ["O bonded to H and Si, 0.3 Å deep: 538.52", "O bonded to 2 Si, 1.3 Å deep: 538.13", "O bonded to 2 Si, 1.9 Å deep: 538.04", "O bonded to 2 Si, 2.9 Å deep: 537.98"], "structure": {"about": "In Å, with z along the outward normal. The atoms with lines are numbered, and the rest of the species and the slab's nearest atoms follow.", "cell_ang": [[12.857, 0.0, 0.0], [-2.052, 12.692, 0.0], [0.0, 0.0, 22.0]], "atoms": ["Mo1 0.00 0.00 0.00", "Cl2 -1.78 1.43 0.39", "O3 1.64 -0.68 -0.36", "O4 -0.23 0.37 -1.82", "H 2.43 -0.30 -0.85", "Cl 1.29 2.06 0.36", "Cl -1.29 -1.86 -0.29", "Cl 0.13 -0.51 2.22", "O 3.49 0.79 -1.38", "Si -0.26 -0.25 -3.34", "H 3.23 1.42 -0.69", "H 0.09 3.51 -0.87", "O 0.35 0.87 -4.32", "O 0.62 -1.59 -3.36", "O -1.76 -0.66 -3.72", "O 3.64 -2.72 -1.78", "H -2.80 3.51 -1.38", "Si 3.67 1.48 -2.87", "H 4.53 -2.61 -1.40", "O -0.51 4.06 -1.39", "O -0.51 -3.97 -2.82", "O -3.06 1.55 -3.37", "Si 1.13 2.30 -4.32", "O 3.83 0.29 -3.94", "O 2.32 2.30 -3.23"]}, "run_times": ["the ground state of a slab in VASP, in PBEsol and then r²SCAN and then HSE06, with its answer to a field (118 atoms): 1,272 s on 16 vCPUs (AMD EPYC).", "a core hole of a slab in VASP, in PBEsol and then r²SCAN and then HSE06, 4 runs (118 atoms): 593 to 1,307 s each on 16 vCPUs (AMD EPYC, Intel Xeon).", "a core hole of a slab in VASP, in r²SCAN and then HSE06 (118 atoms): 1,400 s on 16 vCPUs (AMD EPYC)."]}